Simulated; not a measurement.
{"formula": "FeNi2Ga3", "space_group": "P4/mmm", "property": "orbital make-up of the electronic states", "method": {"name": "r²SCAN, with Löwdin's projections of the states", "program": "our DFT code", "known_error": "In our tests on 61 crystals, our DFT code and VASP agreed within 0.05 eV on a centre and 1 point on a share nine times in ten, but another choice of orbitals often changes a share by 10 to 60% of itself, and typically moves a centre by 0.1 eV, or by 0.3 for an early metal's d and 0.7 for a metal's p."}, "notes": ["Our DFT code projects the states on free atoms' orbitals, made orthogonal by Löwdin's method, and our own script averages over energy, so counts and shares are approximate.", "A shell's centre is the mean energy of the middle 80% of its filled states, over all its element's atoms, and its marks are the means around their 10% and 90% points. Its count includes its share of the bonds, so a formally empty shell has one too.", "Energies are from the Fermi level, and states are counted down to −12 eV, or −17 for Ga 4s and Ga 4p. A shell may have gaps between its marks, so its centre is a mean and needn't be a level. Weight in a distant band can pull a mark far out, and the centre too.", "Densities of states are of both spins, and are converged to about 5%, except beside narrow peaks and in dips. Those at the Fermi level are averaged over about 0.1 eV, so beside a steep edge they take in its tail.", "The rest of the states lies in shells that aren't named, such as most elements' outer s, or in no orbital, as between the atoms. Most metals' empty p shells aren't projected on, so their neighbours' counts and shares take in part of that weight.", "The remaining notes are on the crystal's structure and ground state.", "r²SCAN puts the magnetic metals Cr, Fe and Co too low in energy beside many of their compounds, so one that has been made can seem unstable, most of all where that element is among its competing phases.", "r²SCAN can give a metal moments that are too large, or that the real one lacks, and can choose the wrong order."], "caution": "The crystal's structure or ground state is in some doubt; see the notes after the results.", "structure": {"cell": {"a": 2.825, "c": 9.237}, "sites": [["Fe", "1a", 0, 0, 0], ["Ni", "2g", 0, 0, 0.3392], ["Ga", "1d", 0.5, 0.5, 0.5], ["Ga", "2h", 0.5, 0.5, 0.1783]], "relaxed_in": "r²SCAN", "starting_structure": "a calculated one from the Alexandria database"}, "values": {"filled_shells": {"Fe 3d": {"electrons_per_atom": 6.8, "centre_eV": -2.78, "lower_mark_eV": -4.7, "upper_mark_eV": -0.8}, "Ni 3d": {"electrons_per_atom": 8.9, "centre_eV": -2.23, "lower_mark_eV": -4.0, "upper_mark_eV": -1.0}, "Ga 4s": {"electrons_per_atom": 1.1, "centre_eV": -7.85, "lower_mark_eV": -11.0, "upper_mark_eV": -3.9}, "Ga 4p": {"electrons_per_atom": 2.4, "centre_eV": -4.7, "lower_mark_eV": -9.3, "upper_mark_eV": -1.3}}, "states_at_the_fermi_level_per_eV_per_atom": 0.35, "mean_states_per_eV_per_atom_in_ranges_from_the_fermi_level": {"−1.5 to 0 eV": 0.64, "−0.3 to 0 eV": 0.44, "0 to 0.3 eV": 0.35, "0 to 1.5 eV": 0.42}, "shares_at_the_fermi_level_percent": {"Ni 3d": 40, "Ga 4p": 25, "Fe 3d": 24, "Ga 4s": 5, "the rest": 7}, "states_at_the_fermi_level_per_eV_per_atom_of_its_element": {"Fe 3d": 0.5, "Ni 3d": 0.41, "Ga 4s": 0.032, "Ga 4p": 0.17}}, "ground_state": {"method": "r²SCAN", "program": "our DFT code", "energy_above_hull_meV_per_atom": 112, "magnetic_order": "antiferromagnetic", "kind_of_order_is_decided_in_this_method": false}, "notes_on_the_results": {"notes": ["Within 1.5 eV of the Fermi level the density of states, per eV and atom and averaged over about 0.1 eV, is highest (1.38) at the lower end of that range. Within 1.5 eV of the Fermi level it is lowest (0.35) at the Fermi level.", "The remaining notes are on the crystal's structure and ground state.", "The magnetic order is undecided, since the lowest states are too close to rank with confidence.", "In its magnetic order, a distortion strains the crystal by up to 3.0%, which is averaged out in the structure that is given."]}, "run_times": {"this_property": ["Our DFT code, r²SCAN single point with density of states (12 atoms, 312 k-points, 2,016-point k-mesh for the density of states, spin-polarised): 94 s on 16 vCPUs (AMD EPYC)."]}}